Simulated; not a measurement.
{"formula": "Li3N", "space_group": "P6/mmm", "property": "the elastic constants, and the bulk, shear and Young's moduli", "method": {"name": "small strains, starting from the crystal as relaxed in vdW-DF-cx", "program": "VASP 6.6.1", "run_in": "vdW-DF-cx", "as_run": ["VASP strained the relaxed crystal, in vdW-DF-cx."], "in_general": "The cell is strained slightly along each independent direction, its atoms are relaxed, and the elastic constants are read from the stresses, in the ground state's own method and magnetic order. The moduli are Hill's means for a dense polycrystal at 0 K. They say how a perfect crystal gives at first, and nothing of when it yields or breaks. Our DFT code, VASP or ABINIT gives the forces and stresses, and our own scripts fit the constants to them. Outside our DFT code they also relax the atoms, and they correct VASP's stress for its cutoff."}, "notes": ["VASP strained the relaxed crystal, in vdW-DF-cx."], "caution": "Some of these results are doubtful; see the notes after them.", "values": {"bulk_modulus_in_GPa": null, "shear_modulus_in_GPa": null, "Young's_modulus_in_GPa": null}, "structure": {"cell": {"a": 3.645, "c": 3.882}, "sites": [["Li", "1a", 0, 0, 0], ["Li", "2d", "1/3", "2/3", 0.5], ["N", "1b", 0, 0, 0.5]], "relaxed_in": "vdW-DF-cx", "starting_structure": "a measured one from the Crystallography Open Database"}, "notes_on_the_results": {"notes": ["Stiffness: a strain of about 1% moves atoms by up to 0.17 Å, too far for the stresses to be taken as linear in it, so there are no reliable elastic constants. The crystal is very soft along that motion, or unstable. Atoms of the site Li2 move furthest, one of them roughly along c, under the strain ε₁ = −0.2%, ε₂ = −0.8%, ε₄ = −0.7%, ε₅ = +1.3%, ε₆ = −0.9% (x along a and y in the plane of a and b).", "A linear fit to the stresses all the same gives, in GPa, C₁₁ = 94.7, C₁₂ = 13.3, C₁₃ = 5.5, C₃₃ = 138, C₄₄ = 15.4 (atoms relaxed under strains of about 1%, x along a and y in the plane of a and b). Hill's mean of those gives a bulk modulus of 41.4 GPa and a shear modulus of 30.0 GPa. These numbers may be far off, and don't count as results."]}, "run_times": {"this_calculation": ["The learned potential PET-OMat, finite-difference Hessian to precondition DFT's relaxation, 4 runs (4 atoms): 1 to 11 s each on 4 vCPUs (AMD EPYC), summing to 24 s.", "VASP, vdW-DF-cx relaxation in a fixed cell for the elastic constants, 4 runs (4 atoms, 8×8×8 k-mesh): from 18 s (1 step) to 2.8 min (11 steps) on 16 vCPUs (AMD EPYC), summing to 3.9 min.", "Together these used 64 vCPU-minutes."]}}